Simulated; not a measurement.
{"formula": "PbCu2MnCl8", "space_group": "P-1", "property": "relaxed structure and formation energy", "method": {"name": "r²SCAN+U+rVV10 (U = 3 eV on Cu and 1.7 eV on Mn)", "program": "dft", "known_error": "On oxides, oxysalts and halides of mono- and divalent Cu in our tests, each left out of the fit of its elements' energies, it missed measured formation enthalpies by 0.02 eV per atom on average. Its competing phases and elements may have used any of our builds. Put on one zero, their energies agreed within 0.13 meV per atom in nine of ten, but about one magnetic run in fifty ended in another state."}, "notes": ["A learned potential took the relaxation's first steps, and DFT finished it. No distortion of lower symmetry was looked for, except any that an order of spins or orbitals brings, so the crystal may be unstable against one.", "The values with spin–orbit coupling rest on a further run, with no atom moved and the spins started along c. All the others leave it out. In our tests on four compounds of Pb, formation energies lay 0.12 eV per atom below measured enthalpies on average without the coupling, and 0.03 below with it.", "The hull is built from a list of measured and predicted phases of these elements, in the same method. Most of those were relaxed by a learned potential and then loosely by DFT, which in a few left the potential's cell as it was.", "The energies of the metals with a U, and of O₂, F₂ and Cl₂, each have a shift that is fitted to measured formation enthalpies.", "The states at the Fermi level are averaged over about 0.1 eV.", "A label such as Cl1 counts that element's sites, in the structure's order.", "The formation energy is relative to fcc Pb, Cu's fitted energy, Mn's fitted energy and Cl₂'s fitted energy.", "Our list of phases has no other structure of this formula, so none was compared.", "r²SCAN+U+rVV10 can choose the wrong magnetic order, or give one to a crystal that really has none."], "caution": "Some of these results are doubtful; see the notes after them.", "structure": {"cell": {"a": 5.982, "b": 6.395, "c": 8.157, "alpha": 108.18, "beta": 92.21, "gamma": 104.47}, "sites": [["Pb", "1a", 0, 0, 0], ["Cu", "2i", 0.4572, 0.6635, 0.1839], ["Mn", "1b", 0, 0, 0.5], ["Cl", "2i", 0.1159, 0.7945, 0.6598], ["Cl", "2i", 0.0943, 0.726, 0.2076], ["Cl", "2i", 0.3783, 0.2448, 0.5443], ["Cl", "2i", 0.4803, 0.2827, 0.0744]], "relaxed_in": "r²SCAN+U+rVV10 (U = 3 eV on Cu and 1.7 eV on Mn)", "before_relaxation": {"source": "a calculated one from the Alexandria database", "space_group": "P-1", "cell": {"a": 6.336, "b": 6.752, "c": 8.13, "alpha": 111.1, "beta": 90.76, "gamma": 98.79}, "sites": [["Pb", "1a", 0, 0, 0], ["Cu", "2i", 0.4737, 0.6694, 0.1893], ["Mn", "1b", 0, 0, 0.5], ["Cl", "2i", 0.1372, 0.8103, 0.6475], ["Cl", "2i", 0.1421, 0.7705, 0.2183], ["Cl", "2i", 0.3165, 0.2485, 0.5642], ["Cl", "2i", 0.4157, 0.2858, 0.0679]]}}, "values": {"formation_energy_eV_per_atom": -1.029, "energy_above_hull_meV_per_atom": 104, "band_gap_eV": 0.0, "states_at_fermi_level_per_eV_per_atom": 0.28, "unenhanced_sommerfeld_coefficient_mJ_per_K2_per_mol_of_atoms": 0.66, "density_g_per_cm3": 3.92, "volume_Å3_per_atom": 23.73, "magnetic_order": "ferrimagnetic", "kind_of_order_is_decided_in_this_method": false, "net_moment_μB_per_formula_unit": 3.0, "formation_energy_with_spin_orbit_eV_per_atom": -1.003, "band_gap_with_spin_orbit_eV": 0.0, "states_at_fermi_level_with_spin_orbit_per_eV_per_atom": 0.28, "dimensions_of_bonding": 3, "is_polar": false, "nearest_neighbours_Å": {"Cu–Cl": 2.23, "Mn–Cl": 2.32, "Pb–Cl": 2.87}, "neighbours": {"Pb": "6 Cl (2 at 2.87, 2 at 2.91 and 2 at 2.92 Å) [PbCl₆ octahedron, angles 74 to 106°]", "Cu": "4 Cl at 2.23 to 2.36 Å [CuCl₄, with angles of 92 to 143°]", "Mn": "6 Cl (2 at 2.32, 2 at 2.35 and 2 at 2.66 Å) [MnCl₆ octahedron, uneven bonds]", "Cl1": "1 Mn at 2.32 Å and 1 Pb at 2.87 Å (Mn–Cl–Pb 103°)", "Cl2": "1 Cu at 2.31 Å, 1 Mn at 2.66 Å and 1 Pb at 2.92 Å", "Cl3": "1 Cu at 2.23 Å and 1 Mn at 2.35 Å (Cu–Cl–Mn 111°)", "Cl4": "2 Cu at 2.27 and 2.36 Å (88° apart) and 1 Pb at 2.91 Å"}, "shortest_distances_of_other_pairs_Å": {"Cu–Cu": 3.22, "Cu–Mn": 3.77}, "lowest_mixture_of_other_formulas": [{"formula": "CuCl2", "space_group": "C2/m", "share_of_atoms": 0.5, "formation_energy_eV_per_atom": -0.754, "structure_is_from": "the Materials Project"}, {"formula": "MnCl2", "space_group": "R-3m", "share_of_atoms": 0.25, "formation_energy_eV_per_atom": -1.635, "structure_is_from": "the Materials Project"}, {"formula": "PbCl2", "space_group": "Pnma", "share_of_atoms": 0.25, "formation_energy_eV_per_atom": -1.389, "structure_is_from": "the Materials Project"}], "energy_above_that_mixture_meV_per_atom": 104}, "notes_on_the_results": {"notes": ["The crystal's relaxation moved far from the starting structure.", "Through its 6 Cl, Pb shares edges with 2 Mn, and corners with 6 Cu. Through its 4 Cl, Cu shares an edge with 1 Cu, and corners with 3 Pb and 2 Mn. Through its 6 Cl, Mn shares edges with 2 Pb, and corners with 4 Cu.", "The magnetic order is undecided, since the lowest states are too close to rank with confidence.", "Occupations of the d shells' natural orbitals, out of 1 for each spin, with U = 3 eV on Cu and 1.7 eV on Mn: Cu, majority 1.00 × 4, 0.99 and minority 1.00 × 2, 0.99 × 2, 0.64; Mn, majority 1.00 × 3, 0.99, 0.70 and minority 0.22, 0.12, 0.06, 0.05, 0.04.", "The electrons with a U may settle in several states, and this is the lowest that a search found in this cell.", "Its Fermi level lies about 0.3 eV above a gap of about 0.3 eV, with 1 electron between them for every 12 atoms.", "With spin–orbit coupling it has no gap, as the last band that the electrons could fill and the next, of both spins together, overlap by at least 0.04 eV. Without it there is none, as they overlap by at least 0.04 eV. The two overlaps come from different k-points, so a change in them needn't all be the coupling's.", "The crystal comes out as a metal with its U, which suits insulators: a U favours moments, and an order of charges or orbitals that would open a gap can be missed."]}, "run_times": {"relaxation_and_ground_state": ["The learned potential PET-OMat, first guess at the structure, which DFT may not use (12 atoms): 8 s on 4 vCPUs (AMD EPYC).", "r²SCAN+U+rVV10 single point, 37 runs (spin-polarised): from 14 s (12 atoms, 36 k-points) to 3.7 min (24 atoms, 192 k-points) on 16 vCPUs, summing to 25 min.", "r²SCAN+U+rVV10 single point, 2 runs (12 atoms, 24 k-points, spin-polarised, light settings): 20 to 22 s each on 4 vCPUs (Intel Xeon).", "r²SCAN+U+rVV10 search for the lowest filling of the orbitals, 2 runs (12 atoms, 12 k-points, spin-polarised, light settings): 40 s to 1.8 min each on 4 vCPUs (Intel Xeon).", "r²SCAN+U+rVV10 relaxation, 6 runs (spin-polarised): from 31 s (12 atoms, 144 k-points, 2 steps) to 2.2 min (24 atoms, 72 k-points, 8 steps) on 16 vCPUs (Intel Xeon), summing to 8.2 min.", "r²SCAN+U+rVV10 single point with band energies, 3 runs (12 atoms, 384 k-points, spin-polarised): from 44 s (bands at 59 k-points) to 53 s (bands at 427 k-points) on 16 vCPUs, summing to 2.5 min.", "r²SCAN+U+rVV10 single point with density of states (12 atoms, 75 k-points, 600-point k-mesh for the density of states, spin-polarised): 1.9 min on 16 vCPUs (Intel Xeon).", "r²SCAN+U+rVV10+SOC single point with density of states (12 atoms, 75 k-points, 600-point k-mesh for the density of states): 9.3 min on 16 vCPUs (Intel Xeon).", "r²SCAN+U+rVV10+SOC single point with band energies (12 atoms, 75 k-points, bands at 21 k-points): 72 s on 16 vCPUs (Intel Xeon).", "Together these used 13 vCPU-hours."]}}